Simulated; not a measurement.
{"formula": "CaLa3Mg", "space_group": "C2/m", "property": "magnetic ground state among collinear orders", "method": {"name": "r²SCAN", "program": "dft", "known_error": "On metals with no moment on V to Ni or in an f shell in our tests, it told rightly whether a magnet has a net moment or is an antiferromagnet in 4 of 7, gave moments to 7 of 18 that have no magnetic order, and made weak magnets' moments several times too large. Its competing phases and elements may have used any of our builds. Put on one zero, their energies agreed within 0.13 meV per atom in nine of ten, but about one magnetic run in fifty ended in another state."}, "notes": ["The moments are spins alone, and a site's is that within a sphere whose radius is about 0.4 of its atom's shortest bond.", "A label such as La2 counts that element's sites, in the structure's order.", "r²SCAN can give a metal moments that are too large, or that the real one lacks, and can choose the wrong order."], "caution": "Some of these results are doubtful; see the notes after them.", "structure": {"cell": {"a": 14.114, "b": 3.83, "c": 13.357, "beta": 96.33}, "sites": [["Ca", "4i", 0.2231, 0, 0.2523], ["La", "4i", 0.034, 0, 0.6837], ["La", "4i", 0.1497, 0, 0.9453], ["La", "4i", 0.3617, 0, 0.5146], ["Mg", "4i", 0.4478, 0, 0.8775]], "relaxed_in": "r²SCAN", "starting_structure": "a calculated one from the Alexandria database"}, "values": {"magnetic_order": "antiferromagnetic", "kind_of_order_is_decided_in_this_method": false, "net_moment_μB_per_formula_unit": 0.0, "site_moments_μB": {"Ca": [0.04, -0.04], "La2": [0.18, -0.18], "La3": [0.09, -0.09]}}, "ground_state": {"method": "r²SCAN", "program": "dft", "energy_above_hull_meV_per_atom": 43}, "notes_on_the_results": {"notes": ["By their coarse meshes of k-points, the list's energies can be several meV off.", "The magnetic order is undecided, since the lowest states are too close to rank with confidence. One of them has a net moment of 0.8 μB per formula unit, and the values are for another. Spins are opposed in half of the La2–La2 pairs at 3.59 Å and in half of the La3–La3 pairs at 3.67 Å.", "This is the lowest state found from 26 collinear starts. The list's distances and energies, per magnetic atom, are from rougher runs with fewer k-points, on the structure relaxed from parallel spins. The order that ends lowest has half of La2–La2 at 3.62 Å, half of La3–La3 at 3.71 Å and none of La2–La2 at 4.59 Å opposed. With the two compared states relaxed and with the full k-points, this state lies 3.9 meV per magnetic atom below parallel spins. The list leaves out further states, from +2.2 up. The atoms that count as magnetic here are 2/3 of the La.", "In its magnetic order, a distortion shifts atoms by up to 0.03 Å, which is averaged out in the structure that is given."]}}